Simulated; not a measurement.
{"formula": "GdScCl6", "space_group": "C2", "property": "effective masses", "method": {"name": "r²SCAN+rVV10 without spin–orbit coupling or phonons, as the bare bands' conductivity masses, averaged over each edge's carriers at 300 K", "program": "The DFT code and BoltzTraP2 26.3.1"}, "notes": ["The layers lie in the ab plane.", "A carrier's mass is the harmonic mean over directions.", "The distance to the next band is the least at one k-point, among the states within 0.1 eV of the edge.", "A density-of-states mass is that of one band with both spins which would hold as many carriers.", "Spin–orbit coupling on its heavy atoms can change the masses markedly.", "The moments are held in their order, which a real crystal may have lost at 300 K. Another order, even of nearly the same energy, can halve or double a heavy mass.", "Values are capped at 50 mₑ. A heavier mass is only rough, and the interpolation's noise can make it far too light.", "Coordinates of k are in the reciprocal axes of the conventional cell.", "The remaining notes are on the crystal's structure and ground state.", "The gap of a halide in r²SCAN+rVV10 is typically 25 to 35% too narrow, by our tests.", "r²SCAN+rVV10 can choose the wrong magnetic order, or give one to a crystal that really has none."], "caution": "Some of these results are doubtful; see the notes after them.", "structure": {"cell": {"a": 6.66, "b": 11.52, "c": 6.281, "beta": 110.69}, "sites": [["Gd", "2a", 0, 0, 0], ["Sc", "2a", 0, 0.6677, 0], ["Cl", "4c", 0.2221, 0.8237, 0.2487], ["Cl", "4c", 0.2282, 0.6622, 0.7606], ["Cl", "4c", 0.2432, 0.5167, 0.2441]], "relaxed_in": "r²SCAN+rVV10", "starting_structure": "a calculated one from the Open Quantum Materials Database"}, "values": {"electron_mass_mₑ": "over 50", "electron_masses_by_direction_mₑ": {"along b": "over 50", "at 4° from a": "over 50", "at 4° from the normal to the ab plane": "over 50"}, "electron_mass_within_layers_mₑ": "over 50", "electron_density_of_states_mass_mₑ": 24, "effective_density_of_conduction_states_at_300_K_per_cm3": 2.9e+21, "conduction_bottom_at": "zone-boundary point k = (0.5, 0.5, −0.5)", "distance_to_the_next_conduction_band_of_its_spin_eV": 0.0, "distance_to_the_conduction_bottom_of_the_other_spin_eV": 0.13, "hole_mass_mₑ": 1.9, "hole_masses_by_direction_mₑ": {"normal to the ab plane": 0.85, "along a": 4.5, "along b": 5.4}, "hole_mass_within_layers_mₑ": 4.9, "hole_density_of_states_mass_mₑ": 1.8, "effective_density_of_valence_states_at_300_K_per_cm3": 6.3e+19, "valence_top_at": "Γ", "distance_to_the_next_valence_band_of_its_spin_eV": 0.14, "distance_to_the_valence_top_of_the_other_spin_eV": 0.12}, "ground_state": {"method": "r²SCAN+rVV10", "program": "dft", "energy_above_hull_meV_per_atom": 37, "magnetic_order": "ferromagnetic", "kind_of_order_is_decided_in_this_method": false}, "notes_on_the_results": {"notes": ["Electrons, whose edge lies at the zone-boundary point k = (0.5, 0.5, −0.5): 50 mₑ along b, 71 at 4° from a and 140 at 4° from the normal to the ab plane, with a harmonic mean of 73. Within the layers the mass runs from 50 mₑ along b to 72 along a, with a harmonic mean of 59. Their density-of-states mass, that of one band with both spins which would hold as many carriers as all their valleys do, is 23.9 mₑ. At the edge's own wavevector, the next band of its spin lies 0.03 eV higher. Among the states within 0.1 eV of the edge, that vertical distance falls to zero. The other spin's edge lies about 0.13 eV higher.", "HSE06 puts the conduction bottom at zone-boundary point k = (0, 1, 0), so the electrons' masses may differ from these.", "The conduction bottom may be gadolinium's empty 4f level, as it chiefly was in 13 of the 29 crystals with Gd and a gap over 4 eV whose edges we analysed. The electrons' masses then depend strongly on where that level falls, and in one repeat a second code's was nearly three times as heavy.", "The remaining notes are on the crystal's structure and ground state.", "The magnetic order is undecided, since the lowest states are too close to rank with confidence.", "The gap depends on the order: in r²SCAN+rVV10 and on the same k-points, another state, with opposed spins and no net moment, has a gap that is 0.07 eV wider."], "on_the_method": {"known_error": "We have no test on magnets or on bands as narrow as its electrons', whose masses depend strongly on the functional, and whose real carriers often hop as small polarons."}}, "run_times": {"this_property": ["r²SCAN+rVV10 single point with band energies, 5 runs (8 atoms, 192 k-points, spin-polarised): from 12 s (bands at 88 k-points) to 1.8 min (bands at 320 k-points) on 16 vCPUs, summing to 4.2 min.", "BoltzTraP2, band interpolation and Boltzmann transport (8 atoms, 22 bands, 547 irreducible k-points): 13 s on 4 vCPUs (Intel Xeon).", "Together these used 68 vCPU-minutes."]}}